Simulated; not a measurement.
{"material": "amorphous Be₀.₉Mg₀.₁O₁ on 4H-SiC", "family": "amorphous insulators on GaN and silicon carbide", "design": {"channel": "4H-SiC", "host": "Be", "guest": "Mg", "share": 0.1, "nitrogen": 0}, "what": "one cell of amorphous Be₀.₉Mg₀.₁O₁", "formula": "Be68Mg7O75", "method": "Quenched from the melt with the learned potential PET-MAD, which also gave the vibrations, and relaxed with its cell in r²SCAN (our DFT code). The gap with vibrations is from one snapshot, so its difference from the gap at rest is noisy. A gap is at Γ. It passes over one filled level for every 20 anions, and up to as many empty ones that are spread over fewer than ten atoms. The optical permittivity is from r²SCAN in VASP.", "check_against_measurements": {"summary": "Barriers for holes were compared with 18 photoemission values from three groups, mostly of simple oxides on GaN. A change of insulator within one group's values was 0.63 eV off, against 1.03 eV for predicting no change, but among the metal oxides alone it was hardly better than predicting no change. Barriers for electrons failed the same check (1.6 eV off, no better than no change), and oxynitrides, the interface's own dipole and the other properties are unchecked.", "properties": {"barrier for holes": {"bar": "missed, with an error in a change of 0.63 eV, where 0.5 was allowed and predicting no change gives 1.03", "least_change_taken_as_resolved": "0.65 eV"}}, "failed": {"barrier for electrons": "an error in a change of 1.63 eV, against a bar of 0.50 and 1.60 for predicting no change"}}, "known_limit": "Against 12 measured cases on GaN and SiC, ten of this method's conduction edges were within about 0.8 eV, as often high as low. MgO's was about 3 eV too low, and that of an oxide of Al and Ti 1.5 eV too high. So a change in the barrier for electrons between insulators was no better than predicting none.", "caveats": ["By our own rule, a cell is partly crystallised if its cations' strongest Bragg peak is over half a perfect crystal's. Glassy ones have 0.15 to 0.4 of it, and some lie between.", "The hybrid's gaps of these glasses can miss those of real films by about 2 eV either way. Silica's is 9.9 eV against a measured 8.9 (Afanas'ev and Stesmans, 2000), and MgO's barriers on GaN are 2.3 eV for holes and 0.1 for electrons, against a measured 1.2 and 2.8 (Supardan and colleagues, 2019)."], "quench_ps": 15.3, "partly_crystallised": false, "density_g_cm3": 2.515, "optical_permittivity_zz": 2.707, "gap_ev": {"r2scan": 5.303, "hse06": 6.434, "dielectric_dependent_pbe0": 8.357, "dielectric_dependent_pbe0_with_vibrations": 8.039}, "cations": {"Be": {"anions_around": 3.632, "median_bond_angstrom": 1.61}, "Mg": {"anions_around": 5.286, "median_bond_angstrom": 2.094}}, "largest_force_left_ev_angstrom": 0.031, "structure_from_learned_potential": {"lattice_angstrom": [[10.951, 0.0, 0.0], [0.0, 10.951, 0.0], [0.0, 0.0, 10.951]], "sites_fractional": [["Be", 0.4312, 0.8274, 0.0509], ["O", 0.2688, 0.4705, 0.3263], ["Be", 0.6138, 0.4725, 0.1327], ["O", 0.8806, 0.3814, 0.0721], ["O", 0.0806, 0.2683, 0.0282], ["O", 0.1468, 0.6666, 0.2839], ["O", 0.3953, 0.114, 0.501], ["O", 0.5827, 0.037, 0.9341], ["O", 0.9566, 0.0726, 0.9938], ["O", 0.3981, 0.216, 0.7116], ["Be", 0.1827, 0.9591, 0.6326], ["Be", 0.2956, 0.9523, 0.868], ["Be", 0.3136, 0.2163, 0.8458], ["Be", 0.6179, 0.4642, 0.6174], ["O", 0.8204, 0.2336, 0.616], ["O", 0.9932, 0.1297, 0.4396], ["Be", 0.4034, 0.241, 0.2012], ["Be", 0.0608, 0.7412, 0.017], ["Be", 0.1958, 0.5722, 0.3902], ["Mg", 0.1548, 0.8022, 0.4229], ["O", 0.761, 0.465, 0.8748], ["Be", 0.4972, 0.6797, 0.1828], ["O", 0.6672, 0.6007, 0.6009], ["Be", 0.5554, 0.8479, 0.3885], ["O", 0.4463, 0.3068, 0.3363], ["O", 0.0323, 0.4614, 0.8705], ["Be", 0.8928, 0.2084, 0.3422], ["O", 0.0081, 0.9116, 0.3181], ["O", 0.0564, 0.9083, 0.5495], ["O", 0.5932, 0.2598, 0.8634], ["O", 0.4909, 0.528, 0.2046], ["Be", 0.6753, 0.154, 0.9293], ["Be", 0.0605, 0.3128, 0.8825], ["Mg", 0.5032, 0.0929, 0.7829], ["Be", 0.1956, 0.343, 0.0693], ["Be", 0.8706, 0.1286, 0.5243], ["O", 0.2134, 0.4695, 0.0183], ["Be", 0.4735, 0.3218, 0.7789], ["Be", 0.3822, 0.9775, 0.4751], ["Be", 0.4908, 0.0329, 0.2499], ["O", 0.4235, 0.6496, 0.655], ["O", 0.5416, 0.4458, 0.7422], ["O", 0.9362, 0.556, 0.2817], ["Be", 0.9614, 0.5264, 0.5488], ["Be", 0.9346, 0.309, 0.6659], ["Be", 0.6204, 0.7593, 0.9259], ["Be", 0.3609, 0.7551, 0.5606], ["O", 0.638, 0.3606, 0.5156], ["O", 0.269, 0.2863, 0.1722], ["Be", 0.7586, 0.2854, 0.4955], ["O", 0.3829, 0.3332, 0.8977], ["Be", 0.764, 0.1007, 0.6926], ["Be", 0.9118, 0.1316, 0.8712], ["Be", 0.4617, 0.0627, 0.0142], ["O", 0.3581, 0.7118, 0.1304], ["O", 0.7818, 0.0966, 0.8381], ["O", 0.1336, 0.0736, 0.1697], ["O", 0.4428, 0.9346, 0.3534], ["Mg", 0.3859, 0.5294, 0.043], ["Be", 0.0128, 0.9884, 0.4317], ["Be", 0.8408, 0.7928, 0.8067], ["O", 0.1866, 0.2717, 0.8148], ["Be", 0.3569, 0.194, 0.3903], ["Be", 0.9145, 0.5067, 0.7929], ["Be", 0.8111, 0.6678, 0.6262], ["Be", 0.7226, 0.5924, 0.8213], ["Be", 0.6218, 0.2055, 0.1605], ["O", 0.6801, 0.9258, 0.3959], ["Be", 0.9866, 0.3166, 0.1404], ["O", 0.8485, 0.6418, 0.7801], ["O", 0.9575, 0.854, 0.8758], ["Be", 0.2952, 0.7198, 0.8992], ["O", 0.0741, 0.2946, 0.5932], ["O", 0.3523, 0.0808, 0.9016], ["O", 0.681, 0.3448, 0.2102], ["Mg", 0.6869, 0.8334, 0.1857], ["Be", 0.1054, 0.9357, 0.2057], ["Be", 0.3243, 0.1558, 0.6112], ["Be", 0.4725, 0.5898, 0.7867], ["Be", 0.683, 0.9749, 0.8447], ["O", 0.9778, 0.2274, 0.7916], ["O", 0.7223, 0.8435, 0.876], ["Be", 0.0409, 0.6098, 0.2085], ["Be", 0.9362, 0.9241, 0.0096], ["O", 0.4896, 0.2097, 0.0885], ["Be", 0.9237, 0.8999, 0.6111], ["O", 0.6105, 0.098, 0.2521], ["Be", 0.7512, 0.4141, 0.3191], ["Be", 0.1982, 0.3535, 0.2922], ["O", 0.5627, 0.7436, 0.2907], ["O", 0.7307, 0.5621, 0.0996], ["Be", 0.8417, 0.088, 0.1065], ["Be", 0.1148, 0.2117, 0.7081], ["O", 0.5396, 0.7899, 0.528], ["O", 0.5574, 0.4343, 0.0035], ["Be", 0.9848, 0.436, 0.3472], ["O", 0.854, 0.0189, 0.6062], ["O", 0.8997, 0.1953, 0.1987], ["Be", 0.2206, 0.1596, 0.24], ["Be", 0.4079, 0.465, 0.3188], ["Be", 0.0954, 0.8405, 0.8405], ["Be", 0.1466, 0.4162, 0.5676], ["O", 0.5965, 0.6577, 0.827], ["O", 0.8277, 0.9441, 0.1279], ["O", 0.8623, 0.3514, 0.3897], ["Be", 0.116, 0.1929, 0.4944], ["O", 0.0627, 0.3672, 0.2493], ["Be", 0.6291, 0.4057, 0.8753], ["Be", 0.3424, 0.9518, 0.2402], ["O", 0.6356, 0.0198, 0.6969], ["O", 0.7727, 0.1535, 0.4156], ["Be", 0.3477, 0.5526, 0.5619], ["O", 0.5656, 0.7633, 0.0566], ["Be", 0.4965, 0.3068, 0.9806], ["O", 0.8318, 0.7436, 0.2562], ["O", 0.2997, 0.8913, 0.5536], ["O", 0.7304, 0.1784, 0.0594], ["Be", 0.5191, 0.3691, 0.4431], ["Be", 0.801, 0.6041, 0.2125], ["O", 0.0342, 0.8548, 0.1004], ["O", 0.8233, 0.8101, 0.6518], ["O", 0.0757, 0.4918, 0.4658], ["O", 0.2099, 0.2272, 0.3848], ["Mg", 0.6904, 0.907, 0.5726], ["Be", 0.8035, 0.4788, 0.0138], ["O", 0.0255, 0.6173, 0.0695], ["Be", 0.6895, 0.0575, 0.3576], ["O", 0.1872, 0.111, 0.6173], ["O", 0.4611, 0.5001, 0.4603], ["O", 0.8928, 0.6403, 0.5112], ["Be", 0.856, 0.6389, 0.3752], ["O", 0.3583, 0.1096, 0.2645], ["O", 0.3647, 0.8416, 0.9203], ["Be", 0.0873, 0.525, 0.9846], ["O", 0.3596, 0.5953, 0.8745], ["O", 0.7324, 0.5518, 0.339], ["O", 0.2728, 0.6644, 0.4839], ["Mg", 0.2524, 0.4505, 0.8192], ["Mg", 0.5916, 0.62, 0.4156], ["O", 0.2301, 0.8739, 0.2584], ["O", 0.9203, 0.4523, 0.6613], ["Be", 0.9154, 0.8566, 0.2167], ["O", 0.1536, 0.7311, 0.909], ["Be", 0.795, 0.2876, 0.131], ["Be", 0.5575, 0.6908, 0.6287], ["Be", 0.2498, 0.7389, 0.2148], ["O", 0.4347, 0.9607, 0.1229], ["Be", 0.0623, 0.1323, 0.0673], ["O", 0.1844, 0.9297, 0.777], ["O", 0.2602, 0.4617, 0.6327]]}, "structure_after_r2scan": {"lattice_angstrom": [[11.013, -0.089, 0.011], [-0.089, 11.09, -0.003], [0.011, -0.003, 10.72]], "sites_fractional": [["Be", 0.4338, 0.8295, 0.0498], ["O", 0.2702, 0.4698, 0.3266], ["Be", 0.6151, 0.4739, 0.1318], ["O", 0.8805, 0.3803, 0.0728], ["O", 0.078, 0.2668, 0.0289], ["O", 0.148, 0.6658, 0.2837], ["O", 0.3935, 0.1092, 0.5029], ["O", 0.5811, 0.039, 0.9309], ["O", 0.9561, 0.0703, 0.9926], ["O", 0.3966, 0.2205, 0.7088], ["Be", 0.1802, 0.9607, 0.6344], ["Be", 0.2978, 0.9534, 0.8682], ["Be", 0.313, 0.2178, 0.8469], ["Be", 0.6166, 0.4673, 0.614], ["O", 0.8204, 0.2312, 0.6174], ["O", 0.9932, 0.1291, 0.4391], ["Be", 0.4027, 0.2399, 0.2004], ["Be", 0.0602, 0.7404, 0.0154], ["Be", 0.1972, 0.5716, 0.3897], ["Mg", 0.1536, 0.8015, 0.4259], ["O", 0.7621, 0.4633, 0.8714], ["Be", 0.4976, 0.6825, 0.182], ["O", 0.6656, 0.6037, 0.5969], ["Be", 0.5535, 0.8477, 0.391], ["O", 0.4446, 0.3053, 0.3376], ["O", 0.0295, 0.4591, 0.8697], ["Be", 0.8934, 0.2092, 0.3423], ["O", 0.0084, 0.9107, 0.3199], ["O", 0.0555, 0.9095, 0.5536], ["O", 0.5929, 0.2604, 0.8599], ["O", 0.4926, 0.5292, 0.2058], ["Be", 0.6741, 0.1551, 0.9279], ["Be", 0.0595, 0.3128, 0.883], ["Mg", 0.5049, 0.099, 0.7761], ["Be", 0.1917, 0.343, 0.0718], ["Be", 0.8709, 0.1276, 0.524], ["O", 0.2099, 0.4686, 0.0197], ["Be", 0.4712, 0.3251, 0.7769], ["Be", 0.3826, 0.9739, 0.4781], ["Be", 0.4892, 0.0335, 0.2508], ["O", 0.4255, 0.6506, 0.6558], ["O", 0.5411, 0.4474, 0.741], ["O", 0.9375, 0.554, 0.2809], ["Be", 0.9627, 0.5257, 0.5496], ["Be", 0.9351, 0.308, 0.6654], ["Be", 0.6224, 0.761, 0.9274], ["Be", 0.3582, 0.7544, 0.564], ["O", 0.6403, 0.3607, 0.514], ["O", 0.2699, 0.2846, 0.1703], ["Be", 0.7585, 0.2838, 0.4964], ["O", 0.383, 0.3346, 0.8994], ["Be", 0.7635, 0.1015, 0.6913], ["Be", 0.9111, 0.1302, 0.8701], ["Be", 0.4611, 0.063, 0.0119], ["O", 0.3594, 0.7125, 0.1314], ["O", 0.781, 0.0978, 0.8381], ["O", 0.1333, 0.0722, 0.1687], ["O", 0.4425, 0.9333, 0.3538], ["Mg", 0.3834, 0.5272, 0.0461], ["Be", 0.0115, 0.9888, 0.4341], ["Be", 0.8392, 0.7938, 0.8049], ["O", 0.1869, 0.2732, 0.8163], ["Be", 0.3565, 0.1905, 0.3917], ["Be", 0.9099, 0.5037, 0.7929], ["Be", 0.8113, 0.669, 0.6254], ["Be", 0.7226, 0.5921, 0.8243], ["Be", 0.6204, 0.2072, 0.1617], ["O", 0.6807, 0.9254, 0.3877], ["Be", 0.986, 0.3149, 0.14], ["O", 0.8471, 0.642, 0.78], ["O", 0.9574, 0.8549, 0.8708], ["Be", 0.2957, 0.7209, 0.8995], ["O", 0.0747, 0.2951, 0.5925], ["O", 0.3528, 0.0825, 0.9001], ["O", 0.6816, 0.3445, 0.2112], ["Mg", 0.6895, 0.835, 0.1963], ["Be", 0.1052, 0.9349, 0.2051], ["Be", 0.321, 0.156, 0.6112], ["Be", 0.4729, 0.5914, 0.7895], ["Be", 0.6809, 0.9766, 0.8432], ["O", 0.9783, 0.2261, 0.7916], ["O", 0.7216, 0.8471, 0.8738], ["Be", 0.0415, 0.61, 0.2078], ["Be", 0.9361, 0.9239, 0.0072], ["O", 0.4902, 0.2103, 0.0879], ["Be", 0.9235, 0.9011, 0.6148], ["O", 0.6064, 0.102, 0.2553], ["Be", 0.7521, 0.4135, 0.3212], ["Be", 0.2001, 0.3518, 0.2941], ["O", 0.5614, 0.7419, 0.2953], ["O", 0.7329, 0.5615, 0.0956], ["Be", 0.8405, 0.0865, 0.1066], ["Be", 0.1144, 0.2124, 0.7091], ["O", 0.5418, 0.7982, 0.5347], ["O", 0.5591, 0.4332, 0.0026], ["Be", 0.9864, 0.4357, 0.3463], ["O", 0.8544, 0.0179, 0.606], ["O", 0.9006, 0.1946, 0.1977], ["Be", 0.2211, 0.1581, 0.2386], ["Be", 0.4083, 0.4645, 0.3204], ["Be", 0.0958, 0.8424, 0.8394], ["Be", 0.1471, 0.4162, 0.5673], ["O", 0.5985, 0.6569, 0.8305], ["O", 0.8275, 0.9443, 0.131], ["O", 0.8637, 0.3508, 0.3899], ["Be", 0.1152, 0.1929, 0.4942], ["O", 0.0652, 0.3666, 0.2489], ["Be", 0.6296, 0.4051, 0.8722], ["Be", 0.3416, 0.9512, 0.2391], ["O", 0.636, 0.0235, 0.6915], ["O", 0.7732, 0.1529, 0.4149], ["Be", 0.3498, 0.5523, 0.5629], ["O", 0.567, 0.767, 0.0597], ["Be", 0.4971, 0.3072, 0.9803], ["O", 0.8343, 0.7411, 0.2568], ["O", 0.2964, 0.8886, 0.555], ["O", 0.7298, 0.1773, 0.0604], ["Be", 0.5192, 0.3665, 0.4444], ["Be", 0.8026, 0.6035, 0.2106], ["O", 0.0314, 0.8538, 0.0987], ["O", 0.8218, 0.8099, 0.6486], ["O", 0.0769, 0.4925, 0.4663], ["O", 0.2112, 0.2265, 0.3862], ["Mg", 0.6926, 0.9082, 0.5701], ["Be", 0.805, 0.476, 0.0133], ["O", 0.0244, 0.6174, 0.0667], ["Be", 0.6897, 0.058, 0.3554], ["O", 0.1846, 0.1119, 0.6184], ["O", 0.4634, 0.4966, 0.4637], ["O", 0.8978, 0.6397, 0.5134], ["Be", 0.8593, 0.6364, 0.3757], ["O", 0.3565, 0.1081, 0.2642], ["O", 0.3671, 0.8423, 0.917], ["Be", 0.0852, 0.5231, 0.9845], ["O", 0.3589, 0.5965, 0.8773], ["O", 0.7345, 0.55, 0.3392], ["O", 0.275, 0.6631, 0.4844], ["Mg", 0.253, 0.4498, 0.8208], ["Mg", 0.5931, 0.6156, 0.4125], ["O", 0.2288, 0.8737, 0.2565], ["O", 0.9179, 0.449, 0.6597], ["Be", 0.9161, 0.8556, 0.2168], ["O", 0.1545, 0.7344, 0.9072], ["Be", 0.795, 0.2861, 0.1319], ["Be", 0.5589, 0.6943, 0.6291], ["Be", 0.2507, 0.7401, 0.2149], ["O", 0.4343, 0.9617, 0.1212], ["Be", 0.0609, 0.1315, 0.0669], ["O", 0.1847, 0.9334, 0.7802], ["O", 0.2606, 0.4622, 0.633]]}, "run_times": ["r²SCAN and HSE06 on the channel's crystal in our DFT code (8 atoms): 8 s on 16 vCPUs (Intel Xeon).", "melt, quench and vibrations of the glass with PET-MAD, 6 runs (150 atoms): 2,165 to 2,335 s each on 4 vCPUs (Intel Xeon).", "r²SCAN relaxation of the glass in our DFT code, 6 runs (150 atoms): 106 to 310 s each on 16 vCPUs (AMD EPYC, Intel Xeon).", "levels of the glass in our DFT code, once with HSE06 and twice with dielectric-dependent PBE0, 6 runs (150 atoms): 158 to 509 s each on 16 vCPUs (AMD EPYC, Intel Xeon).", "melt and quench of the insulator on the channel with PET-MAD, 10 runs (320 atoms): 1,686 to 2,667 s each on 16 vCPUs (AMD EPYC).", "r²SCAN relaxation of the stack in our DFT code, 10 runs (416 atoms): 156 to 467 s each on 16 vCPUs (AMD EPYC, Intel Xeon)."]}